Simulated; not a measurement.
{"film": "amorphous In–Zn oxide (In:Zn = 1:2)", "defect": "one added H", "method": "Plane-wave PAW DFT in VASP 6.6.1, with the potentials In_d, Ga_d_GW, Zn, O and H, at 450 eV, in a periodic amorphous cell of about 72 metal atoms, made self-consistent at the one k-point (¼, ¼, ¼). Each run begins with a rough one in PBEsol, which in a charged cell gives a BRMIX warning, as it starts from neutral atoms. Every run is a single point at a structure that r²SCAN relaxed in our DFT code, in a cell that a learned potential had quenched. A defect's structure is a minimum from a search about one site. It needn't be the lowest there, nor its charge the stable one. The cell has one defect for about 100 O, and a uniform background cancels any charge. Its O are matched to the perfect film's by the least movement, which also names any vacant site, and a distance from the defect is from the nearest of that site and its H. r²SCAN and LAK are meta-GGAs, and HSE06 is a screened hybrid. A quadrupole coupling, as NMR sees it, is C_Q = eQV_zz/h, where V_zz is the largest principal value in size of the electric field gradient at the nucleus, with the atoms at rest and no spin. η is that tensor's asymmetry, from 0 to 1, and near 1 the sign of C_Q means little. Q is 2.85783 for ²H, −25.58 for ¹⁷O, 772 for ¹¹⁵In, 107 for ⁷¹Ga and 122 for ⁶⁷Zn, in mb (Pyykkö, Mol. Phys. 116, 1328, 2018), the last good to 8%. The cores are frozen, so their polarisation is left out. The atoms described are any H, any hydroxyl's O, the nearest metal to any H on metal and, where electrons are trapped, the nearby metal or pair of metals whose spheres gain most s electrons in r²SCAN. Beside an H, those must also match the metals that hold the electrons in our DFT code. If that leaves no O or no metal, the most changed one is added, which is that within 4 Å whose 1s level the defect moves most, up or down. In, Ga and Zn count as bonded to O within 2.65, 2.35 and 2.5 Å, and to H within 2.45, 2.2 and 2.25, and H to O within 1.3.", "film's_making": "The film is modelled by 7 cubic, periodic and stoichiometric cells of 156 atoms, with no surface and no hydrogen of their own. A learned potential cooled each from a melt, at 10 K/ps from 1,900 to 700 K, at no pressure. 1 more of this film's cells was dropped for beginning to crystallise. r²SCAN relaxed the cells to zero pressure, though a cube keeps a shear stress of about 1 GPa, and aged them: it put a vacancy (neutral, and +2) or a proton at each O, or a hydride beside each metal atom, relaxed, undid that and relaxed again, and kept any form that was over 0.04 eV lower with no O–O or metal–metal bond. A wider search can still find lower ones. A sputtered or ALD film isn't made so, and its structure may differ.", "known_errors": "Against PySCF's r²SCAN with all electrons in 11 small molecules, the gradients at In, Ga and Zn were on average 10 to 12% too small with the usual potentials, and 2 to 4% with semicore ones, which free the next s and p shells. With either they were about 4% too small at O, and 3% too large at H. In four cells of amorphous InGaZnO₄, semicore potentials raised In's by 10%, Ga's by 9% and Zn's by 4%. No value here is corrected for that. In five defects' cells with the usual potentials, a cutoff of 600 eV or four k-points moved an element's in r²SCAN by under 1% on average. No larger cell was tried, and no second code has repeated a film.", "lab_check": "Against seven measured couplings of Zn, Ga and O in crystalline oxides and hydroxides, r²SCAN's median miss was 20%, which misses our bar of 15%, LAK's 20% and HSE06's 18%. r²SCAN's were 20 to 26% too small at three Ga, 43% at the one Zn, and up to 17% too large at three O. With semicore potentials, which we tried afterwards, its median miss was 18%. We found none at In or H, or in a film.", "series": "Quadrupole couplings: added H atoms in amorphous In–Zn oxide (In:Zn = 1:2)", "cell": {"name": "cell 2, site 96", "atoms_with_no_defect": "In24 Zn48 O84", "side_Å": 12.53, "film's_density_g/cm³": 6.17}, "charge": "−1", "hydrogen_is": "a hydroxyl", "atoms_within_4_Å_of_the_defect_or_described_below,_by_their_numbers_in_this_cell,_xyz_in_Å": "H 156: 0.00 0.00 0.00; O 98: 0.66 -0.07 0.76; O 105: -1.17 -0.21 -1.00; Zn 42: 0.21 1.47 1.78; Zn 56: 0.12 -1.95 1.38; Zn 49: -0.19 -1.72 -1.77; In 18: -2.67 0.65 0.12; O 96: -1.76 1.74 1.63; Zn 53: 1.01 2.55 -1.31; O 150: -0.54 -2.99 -0.20; In 14: 2.91 0.93 -0.66; In 6: -1.79 0.84 -2.77; O 132: 0.00 1.91 -2.84; O 142: 1.62 -2.55 -1.72; O 134: 1.99 -2.35 1.63; O 110: -0.98 -1.80 3.01; O 141: -2.48 2.44 -1.20; Zn 50: -2.48 -2.72 -0.15; O 119: -3.35 -1.29 0.86; O 118: -0.47 -0.83 -3.58; Zn 38: 2.86 -2.53 -0.10; O 135: 0.19 0.92 3.76; Zn 60: 1.09 0.39 -3.73; O 123: -0.15 3.91 -0.26", "about_this_form": ["Its H is bonded as at charge +1, and metals nearby trap the two further electrons. Except in Ga-rich films with no In, such forms nearly always lie over their site's form at +1 in HSE06, even with the Fermi level at the conduction edge."], "nuclei": [{"nucleus": "²H of atom 156", "is": "a hydroxyl's H", "neighbours_(and_how_many_O_each_metal_has)": "nearest O at 1.007 and 1.55 Å; its O has Zn at 1.90 Å (4 O), Zn at 2.05 Å (4 O)", "C_Q_MHz": {"r²SCAN": 0.174, "LAK": 0.169, "HSE06": 0.174}, "η": {"r²SCAN": 0.09, "LAK": 0.09, "HSE06": 0.09}}, {"nucleus": "¹⁷O of atom 98", "is": "a hydroxyl's O", "neighbours_(and_how_many_O_each_metal_has)": "Zn at 1.90 Å (4 O), Zn at 2.05 Å (4 O); H at 1.007 Å", "from_the_defect_Å": 1.01, "in_the_perfect_film": "Zn at 1.90 Å (4 O), Zn at 1.94 Å (4 O), In at 2.04 Å (4 O)", "moved_from_there_Å": 1.59, "in_the_perfect_film_in_r²SCAN": {"C_Q_MHz": 4.78, "η": 0.97}, "C_Q_MHz": {"r²SCAN": 3.56, "LAK": -3.69, "HSE06": 3.74}, "η": {"r²SCAN": 0.9, "LAK": 0.96, "HSE06": 0.88}}, {"nucleus": "¹¹⁵In of atom 14", "is": "a metal with a share of the trapped electrons", "neighbours": "O at 2.10, 2.30 and 2.33 Å; nearest metal Zn at 2.58 Å", "from_the_defect_Å": 3.13, "in_the_perfect_film": "O at 2.03, 2.04, 2.07 and 2.15 Å; nearest metal Zn at 3.05 Å", "moved_from_there_Å": 0.27, "s_electrons_gained_in_r²SCAN": 0.18, "in_the_perfect_film_in_r²SCAN": {"C_Q_MHz": 216, "η": 0.77}, "C_Q_MHz": {"r²SCAN": -501, "LAK": -508, "HSE06": -527}, "η": {"r²SCAN": 0.36, "LAK": 0.35, "HSE06": 0.36}}, {"nucleus": "⁶⁷Zn of atom 53", "is": "a metal with a share of the trapped electrons", "neighbours": "O at 1.95, 1.96 and 2.07 Å; nearest metal In at 2.58 Å", "from_the_defect_Å": 3.04, "in_the_perfect_film": "O at 1.90, 1.94, 1.98 and 1.98 Å; nearest metal Zn at 2.78 Å", "moved_from_there_Å": 0.37, "s_electrons_gained_in_r²SCAN": 0.05, "in_the_perfect_film_in_r²SCAN": {"C_Q_MHz": 17.9, "η": 0.12}, "C_Q_MHz": {"r²SCAN": 14.8, "LAK": 15.6, "HSE06": 15.6}, "η": {"r²SCAN": 0.49, "LAK": 0.57, "HSE06": 0.55}}], "other_atoms_within_4_Å": {"columns": "the atom (and its neighbours), its distance from the defect in Å, C_Q in MHz in the perfect film in r²SCAN, the same here in r²SCAN, LAK and HSE06, and η here in r²SCAN", "rows": ["O 105 (In2Zn, was In2Zn2) 1.55 -3.90 -3.86 -3.65 -4.04 0.62", "Zn 42 (4 O) 2.32 -20.8 -20.4 -20.6 -21.3 0.72", "Zn 56 (4 O, was 3 O) 2.39 53.0 13.7 14.2 14.1 0.48", "Zn 49 (4 O) 2.47 40.6 38.7 39.5 38.9 0.28", "In 18 (5 O) 2.75 -113 80 80 85 0.61", "O 96 (In2Zn2) 2.96 3.44 3.32 3.10 3.46 0.55", "O 150 (Zn4) 3.04 3.24 2.39 2.38 2.40 0.38", "In 6 (6 O) 3.40 255 266 265 278 0.56", "O 132 (In2Zn2) 3.42 2.27 2.47 2.31 2.58 0.57", "O 142 (InZn3) 3.47 2.14 2.16 2.12 2.23 0.45", "O 134 (InZn2, was In2Zn2) 3.48 2.02 3.50 3.19 3.70 0.29", "O 110 (InZn3) 3.64 -2.99 -2.33 -2.27 -2.33 0.71", "O 141 (In4) 3.68 4.49 4.59 4.31 4.87 0.30", "Zn 50 (4 O) 3.68 26.5 28.3 28.8 28.6 0.14", "O 119 (In2Zn2) 3.69 -3.08 -3.30 -3.12 -3.51 0.77", "O 118 (InZn3) 3.71 -2.37 2.35 2.30 2.27 0.53", "Zn 38 (4 O) 3.82 -10.5 -11.3 -11.4 -11.6 0.60", "O 135 (In2Zn2) 3.87 -2.20 2.77 2.58 2.94 0.72", "Zn 60 (4 O) 3.91 23.5 23.2 23.6 23.7 0.27", "O 123 (In2Zn2) 3.92 1.96 1.92 1.73 2.13 0.69"]}, "run_times": ["r²SCAN ground state, with core levels and field gradients, in VASP, 2 runs (156 to 157 atoms): 508 to 533 s each on 16 vCPUs (AMD EPYC, Intel Xeon).", "LAK ground state, with core levels and field gradients, in VASP (157 atoms): 988 s on 16 vCPUs (AMD EPYC).", "HSE06 ground state, with core levels and field gradients, in VASP (157 atoms): 2,694 s on 16 vCPUs (Intel Xeon)."]}